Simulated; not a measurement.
{"subject": "Diffusion of the O vacancy, at charge 0, along the (-111) twin boundary of HfO2 (monoclinic)", "series": ["Vacancies, alone or with a guest, diffusing along the (-111) twin boundary of HfO2 (monoclinic), in which the moving element or its charge changes", "Diffusion of the O vacancy, at charge 0, along grain boundaries of HfO2 (monoclinic), in which the boundary changes"], "method": "Plane-wave PAW r²SCAN, at a cutoff of 540 eV, with no spin–orbit coupling, zero-point energy, tunnelling or entropy. The periodic cell has 360 sites and one defect, 11.9 Å from its images. Its size is fixed, as are the atoms at its second boundary, 17.0 Å away on one side and 14.4 Å on the other side. The perfect crystal's cell has 240 sites, and meshes that are about as dense. A learned potential proposed the defect's forms and the hops between them, some of several atoms at once, within about 4.5 Å of the boundary. An optimiser of ours then relaxed on r²SCAN's forces the forms that might be lowest, and the forms and saddles of the lowest routes, aiming at 0.03 eV/Å, on 2 k-points and with a Gaussian smearing of 0.01 eV. Those runs had no spin. Hops in which atoms pass from site to site in a ring round the cell were left out. Each relaxed hop was traced from end to end, in steps that move no atom by more than about 0.7 Å, so a short one may have no points but its ends and its top. No frequencies were calculated. Each energy is a single point on 2 k-points, with a search for lower electronic states, extrapolated from a smearing of 0.01 eV. In the hybrids that search is the program's lighter one. The other methods are such single points on r²SCAN's deciding structures, on 2 k-points, scaled to their own volume of HfO2: HSE06 (510 eV, lengths × 1), DD-PBE0 (510 eV, lengths × 1.001) and PBEsol (510 eV, lengths × 0.9974). Lengths, charges and moments are r²SCAN's. DD-PBE0 is a dielectric-dependent hybrid, whose share of exact exchange, 0.22, is one over r²SCAN's electronic permittivity of the host. Levels are means over the k-points, counted from the perfect crystal's valence edge. One with little share near the defect is the host's. A route is a chain of hops that carries the defect on without end, at least partly along the named direction, and its migration barrier is its highest point over that defect's lowest form. Of the host's atoms only O was sent from site to site, so forms and routes with antisites weren't sought, though any that turned up count. They could raise or lower the barrier. The clean boundary has the crystal's composition, and a strongly bound defect may mean that a real one doesn't. Each migration barrier counts from the lowest state in its own cell, so where the boundary binds the mover it can have a higher one than the crystal and still carry more.", "known_errors": "In random cases with a gap, a second search, twice as hard and on another potential, changed the easiest direction's value by 0.14 eV on average (10% of the mean value), and by over 0.1 eV in 2 of 12, and the other direction's by 0.05 eV on average (3% of the mean value), and by over 0.1 eV in 1 of 10. In tests, mostly of metals' grain boundaries, a new search in a cell of about twice the area changed the easiest direction's value by 0.15 eV on average (8% of the mean value), and by over 0.1 eV in 7 of 12, and the other direction's by 0.13 eV on average (6% of the mean value), and by over 0.1 eV in 3 of 11. One ordered boundary or interface at 0 K isn't a real one, which is more disordered and has many routes.", "lab_check": "This sort missed its lab check, of migration barriers in oxides. The mean error of r²SCAN was 2.69 eV for 6 measured activation energies, none in HfO₂ (75% of their size, with all of ours too low). Differences between movers in one oxide were off by 2.33 eV, or 166% of their measured size. A measured one can include the cost of forming the defect, which a migration barrier doesn't.", "clean_boundary": {"method": "r²SCAN", "crystal": "monoclinic", "disorientation_deg": 105.09, "energy_J_m2": 0.937, "excess_volume_A": -0.03, "work_of_separation_J_m2": 1.58, "roomiest_hole_radius_A": 2.1, "roomiest_hole_radius_in_the_bulk_A": 2.03, "repeat_in_coincidence_cells": 1, "found_by": "A search of 1,698 trials on interatomic potentials, ranked by the learned PET-MAD, varied the grains' slide, the boundary's number of atoms and its repeat, at the crystal's composition. r²SCAN relaxed the lowest candidates, and this is the lowest of those that ended soundly, or the simplest that ties with it.", "electron's_potential_in_the_upper_grain_over_the_lower_eV": 0.12}, "gap_of_the_perfect_crystal_eV": {"r²SCAN": 4.59, "HSE06": 5.68, "DD-PBE0": 6.15, "PBEsol": 4.0}, "doubts": ["Some of these results are doubtful; see the notes after them."], "in_the_perfect_crystal": [{"defect": "the O vacancy", "searched": {"PET-MAD": {"starts": 10, "forms": 2, "paths": 21}, "r²SCAN": {"forms": 2, "paths": 1, "further_tops_looked_at": 2}}, "forms": [{"form": "A", "emptiest_O_site_before_it_was_emptied": {"neighbours_A": {"Hf": [2.14, 2.16, 2.24, 2.25]}, "next_atom_beyond_those_A": 2.53, "Voronoi_volume_A3": 12.2}, "nearest_atom_to_that_site_now_A": 2.13, "levels": {"r²SCAN": {"highest_filled": {"eV": 2.48, "share_near_the_defect": 0.87}, "lowest_empty": {"eV": 4.56, "share_near_the_defect": 0.3}}, "HSE06": {"highest_filled": {"eV": 2.89, "share_near_the_defect": 0.88}, "lowest_empty": {"eV": 5.64, "share_near_the_defect": 0.34}}}, "over_the_lowest_form_eV": {"r²SCAN": 0.0}}, {"form": "B", "emptiest_O_site_before_it_was_emptied": {"neighbours_A": {"Hf": [2.04, 2.05, 2.14]}, "next_atom_beyond_those_A": 2.53, "Voronoi_volume_A3": 13.2}, "nearest_atom_to_that_site_now_A": 1.97, "levels": {"r²SCAN": {"highest_filled": {"eV": 3.01, "share_near_the_defect": 0.87}, "lowest_empty": {"eV": 4.75, "share_near_the_defect": 0.04}}}, "over_the_lowest_form_eV": {"r²SCAN": 0.08}}], "main_hops": [{"hop": 1, "between_forms": ["B", "B"], "atoms_that_move_A": [["O", 2.69]], "O_at_the_top": {"neighbours_A": {"Hf": [1.97, 2.22, 2.34]}, "next_atom_beyond_those_A": 2.64, "Voronoi_volume_A3": 14.1, "Bader_charge_e": -1.49, "moment_muB": 0.01}, "levels": {"r²SCAN": {"highest_filled": {"eV": 3.35, "share_near_the_defect": 0.87}, "lowest_empty": {"eV": 4.5, "share_near_the_defect": 0.75}}, "HSE06": {"highest_filled": {"eV": 3.92, "share_near_the_defect": 0.88}, "lowest_empty": {"eV": 5.53, "share_near_the_defect": 0.77}}}, "top_over_its_two_ends_eV": {"r²SCAN": [1.87, 1.87]}, "top_over_the_lowest_form_eV": {"r²SCAN": 1.95}}], "lowest_route_in_any_direction": {"hops_in_a_repeat": 2, "repeat_A": 5.29, "highest_hop": 1, "migration_barrier_eV": {"r²SCAN": 1.95, "HSE06": 2.09, "DD-PBE0": 2.08, "PBEsol": 1.78}}}], "at_the_boundary": [{"defect": "the O vacancy", "searched": {"PET-MAD": {"starts": 55, "forms": 25, "paths": 360}, "r²SCAN": {"forms": 32, "paths": 2, "further_tops_looked_at": 12}}, "forms": [{"form": "A", "emptiest_O_site_before_it_was_emptied": {"height_A": 0.03, "neighbours_A": {"Hf": [2.09, 2.26, 2.3], "O": [2.52, 2.55, 2.68, 2.68]}, "next_atom_beyond_those_A": 2.75, "Voronoi_volume_A3": 13.7}, "nearest_atom_to_that_site_now_A": 2.11, "levels": {"r²SCAN": {"highest_filled": {"eV": 2.74, "share_near_the_defect": 0.83}, "lowest_empty": {"eV": 4.25, "share_near_the_defect": 0.5}}, "HSE06": {"highest_filled": {"eV": 3.23, "share_near_the_defect": 0.83}, "lowest_empty": {"eV": 5.28, "share_near_the_defect": 0.52}}}, "over_the_lowest_form_eV": {"r²SCAN": 0.0}}, {"form": "B", "emptiest_O_site_before_it_was_emptied": {"height_A": 1.83, "neighbours_A": {"Hf": [2.17, 2.17, 2.18, 2.2]}, "next_atom_beyond_those_A": 2.45, "Voronoi_volume_A3": 11.8}, "nearest_atom_to_that_site_now_A": 2.15, "levels": {"r²SCAN": {"highest_filled": {"eV": 2.67, "share_near_the_defect": 0.87}, "lowest_empty": {"eV": 4.34, "share_near_the_defect": 0.61}}}, "over_the_lowest_form_eV": {"r²SCAN": 0.06}}, {"form": "C", "emptiest_O_site_before_it_was_emptied": {"height_A": 0.35, "neighbours_A": {"Hf": [2.13, 2.16, 2.18, 2.22]}, "next_atom_beyond_those_A": 2.46, "Voronoi_volume_A3": 11.6}, "nearest_atom_to_that_site_now_A": 2.09, "levels": {"r²SCAN": {"highest_filled": {"eV": 2.61, "share_near_the_defect": 0.86}, "lowest_empty": {"eV": 4.48, "share_near_the_defect": 0.44}}}, "over_the_lowest_form_eV": {"r²SCAN": 0.09}}, {"form": "D", "emptiest_O_site_before_it_was_emptied": {"height_A": 1.83, "neighbours_A": {"Hf": [2.17, 2.17, 2.18, 2.2]}, "next_atom_beyond_those_A": 2.45, "Voronoi_volume_A3": 11.8}, "nearest_atom_to_that_site_now_A": 2.14, "levels": {"r²SCAN": {"highest_filled": {"eV": 2.73, "share_near_the_defect": 0.87}, "lowest_empty": {"eV": 4.43, "share_near_the_defect": 0.6}}}, "over_the_lowest_form_eV": {"r²SCAN": 0.12}}, {"form": "E", "emptiest_O_site_before_it_was_emptied": {"height_A": 0.19, "neighbours_A": {"Hf": [1.99, 2.05, 2.12]}, "next_atom_beyond_those_A": 2.4, "Voronoi_volume_A3": 11.9}, "nearest_atom_to_that_site_now_A": 1.92, "levels": {"r²SCAN": {"highest_filled": {"eV": 3.29, "share_near_the_defect": 0.86}, "lowest_empty": {"eV": 4.56, "share_near_the_defect": 0.09}}}, "over_the_lowest_form_eV": {"r²SCAN": 0.15}}, {"form": "F", "emptiest_O_site_before_it_was_emptied": {"height_A": 0.19, "neighbours_A": {"Hf": [1.99, 2.05, 2.12]}, "next_atom_beyond_those_A": 2.4, "Voronoi_volume_A3": 11.9}, "nearest_atom_to_that_site_now_A": 1.9, "levels": {"r²SCAN": {"highest_filled": {"eV": 3.26, "share_near_the_defect": 0.86}, "lowest_empty": {"eV": 4.53, "share_near_the_defect": 0.09}}}, "over_the_lowest_form_eV": {"r²SCAN": 0.16}}, {"form": "G", "emptiest_O_site_before_it_was_emptied": {"height_A": 1.21, "neighbours_A": {"Hf": [2.08, 2.08, 2.18]}, "next_atom_beyond_those_A": 2.47, "Voronoi_volume_A3": 13.2}, "nearest_atom_to_that_site_now_A": 1.81, "levels": {"r²SCAN": {"highest_filled": {"eV": 2.85, "share_near_the_defect": 0.85}, "lowest_empty": {"eV": 4.44, "share_near_the_defect": 0.6}}}, "over_the_lowest_form_eV": {"r²SCAN": 0.24}}, {"form": "H", "emptiest_O_site_before_it_was_emptied": {"height_A": 3.15, "neighbours_A": {"Hf": [2.15, 2.17, 2.21, 2.25]}, "next_atom_beyond_those_A": 2.52, "Voronoi_volume_A3": 12.0}, "nearest_atom_to_that_site_now_A": 2.12, "levels": {"r²SCAN": {"highest_filled": {"eV": 2.73, "share_near_the_defect": 0.85}, "lowest_empty": {"eV": 4.52, "share_near_the_defect": 0.28}}}, "over_the_lowest_form_eV": {"r²SCAN": 0.27}}], "main_hops": [], "lowest_route_along_[101]": "None was finished.", "lowest_route_along_the_normal_to_[101]": "None was finished."}], "no_result": "These searches give no migration barrier along the boundary.", "notes_on_the_results": {"doubts": ["For the O vacancy, in the perfect crystal: the final single point at its highest point in any direction is magnetic, which lowers it by 0.13 eV in r²SCAN, 0.20 eV in HSE06 and 0.21 eV in DD-PBE0, and it wasn't relaxed in that state."]}, "run_times": ["search for forms and paths on the learned potential PET-MAD, 2 runs (359 atoms): 174 to 4,587 s each on 16 vCPUs (AMD EPYC).", "r²SCAN relaxations of forms, paths and saddles in the DFT code, 40 runs (359 atoms): 423 to 17,807 s each on 32 vCPUs (AMD EPYC, AMD EPYC 9755, Intel Xeon, Intel Xeon 6975P-C, Intel Xeon Platinum 8375C, Intel Xeon Platinum 8488C).", "search for forms and paths on the learned potential PET-MAD, 15 runs (239 to 359 atoms): 2 to 9,429 s each on 8 vCPUs (AMD EPYC, AMD EPYC 9755, Intel Xeon).", "r²SCAN single point, with a search for lower electronic states, in the DFT code, 12 runs (239 to 359 atoms): 27 to 121 s each on one H100.", "HSE06 stresses of the perfect crystal, for its lattice, in the DFT code (12 atoms): 42 s on 16 vCPUs (AMD EPYC).", "HSE06 single point, with a search for lower electronic states, in the DFT code, 3 runs (239 to 359 atoms): 88 to 441 s each on one H100.", "r²SCAN electronic permittivity of the perfect crystal (12 atoms): 29 s on 16 vCPUs (AMD EPYC).", "DD-PBE0 stresses of the perfect crystal, for its lattice, in the DFT code (12 atoms): 34 s on 16 vCPUs (AMD EPYC).", "DD-PBE0 single point, with a search for lower electronic states, in the DFT code, 3 runs (239 to 359 atoms): 112 to 529 s each on one H100.", "PBEsol stresses of the perfect crystal, for its lattice, in the DFT code (12 atoms): 10 s on 16 vCPUs (AMD EPYC).", "PBEsol single point, with a search for lower electronic states, in the DFT code, 4 runs (239 to 360 atoms): 18 to 78 s each on one H100.", "r²SCAN single point, with a search for lower electronic states, in the DFT code (360 atoms): 55 s on one H200.", "HSE06 single point, with a search for lower electronic states, in the DFT code, 2 runs (240 to 360 atoms): 86 to 177 s each on one H200.", "DD-PBE0 single point, with a search for lower electronic states, in the DFT code, 2 runs (240 to 360 atoms): 99 to 208 s each on one H200.", "r²SCAN band edges of the perfect crystal (12 atoms): 5 s on 16 vCPUs (AMD EPYC).", "HSE06 band edges of the perfect crystal (12 atoms): 14 s on 16 vCPUs (AMD EPYC).", "DD-PBE0 band edges of the perfect crystal (12 atoms): 16 s on 16 vCPUs (AMD EPYC).", "PBEsol band edges of the perfect crystal (12 atoms): 4 s on 16 vCPUs (AMD EPYC).", "r²SCAN relaxations of forms, paths and saddles in the DFT code, 4 runs (239 atoms): 866 to 2,949 s each on 16 vCPUs (Intel Xeon).", "PBEsol single point, with a search for lower electronic states, in the DFT code (240 atoms): 21 s on one H200."]}